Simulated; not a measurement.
{"formula": "CuMnScSe3", "space_group": "P2_1/m", "property": "Bader charges", "method": {"name": "r²SCAN, with Bader's analysis of the density", "program": "our DFT code", "known_error": "In our tests on over 100 crystals, our DFT code's and VASP's mean charges of an element differed by 0.01 e in the median, and by about 0.3 e at most, in perchlorates, where our DFT code's match a calculation with all the electrons."}, "notes": ["Sites are numbered by element in the order of the structure's list, and are given only where an element's atoms differ by 0.05 e or more.", "A Bader charge is not an oxidation state: in a salt it's usually smaller, and in an alloy it also counts how the atoms share the space.", "Our own script averages the atoms' charges, and gives any maximum of the density on a bond between two like atoms of a non-metal or metalloid to those atoms.", "The remaining notes are on the crystal's structure and ground state.", "r²SCAN can choose the wrong magnetic order, or give one to a crystal that really has none."], "caution": "The crystal's structure or ground state is in some doubt; see the notes after the results.", "structure": {"cell": {"a": 7.372, "b": 3.735, "c": 8.959, "beta": 101.43}, "sites": [["Cu", "2e", 0.0841, 0.25, 0.0794], ["Mn", "2e", 0.2035, 0.25, 0.7816], ["Sc", "2e", 0.6759, 0.25, 0.6745], ["Se", "2e", 0.069, 0.25, 0.3441], ["Se", "2e", 0.5955, 0.25, 0.3538], ["Se", "2e", 0.7269, 0.25, 0.9834]], "relaxed_in": "r²SCAN", "starting_structure": "a calculated one from the Open Quantum Materials Database"}, "values": {"mean_charges_e": {"Cu": 0.25, "Mn": 1.21, "Sc": 1.77, "Se": -1.08}, "charges_of_unlike_sites_e": {"Se1": -1.09, "Se2": -1.22, "Se3": -0.93}, "mean_basin_volumes_Å3": {"Cu": 12.5, "Mn": 13.3, "Sc": 10.7, "Se": 28.1}}, "ground_state": {"method": "r²SCAN", "program": "our DFT code", "energy_above_hull_meV_per_atom": 81, "magnetic_order": "antiferromagnetic"}, "notes_on_the_results": {"notes": ["The remaining notes are on the crystal's structure and ground state.", "Without a U, the gap in r²SCAN of a compound with moments on an open d shell can be several times too narrow."]}, "run_times": {"this_property": ["Our DFT code, r²SCAN single point with Bader charges (24 atoms, 96 k-points, spin-polarised): 65 s on 16 vCPUs (AMD EPYC)."]}}